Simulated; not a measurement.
{"formula": "Nd4Ni3O8", "space_group": "I4/mmm", "property": "surface energy and band edges", "of": {"face": "(1 0 1)", "terminations": ["NiO, with NiO at 0.48 Å and O at 1.46 Å beneath it as cut", "NiO, with O at 1.46 Å beneath it as cut"]}, "method": {"name": "r²SCAN+U (U = 2.4 eV on Ni) on a slab", "program": "our DFT code", "known_error": "Magnets with a gap are untested, and on ten faces of other crystals ionisation energies were on average 0.8 eV too low in r²SCAN and 0.4 eV off in HSE06, and up to 1.7 and 1.1 too low. No slab in those tests had a U."}, "notes": ["The slab was started in the crystal's magnetic order, and no other was tried at the face.", "The band edges are the crystal's own, and leave out the face's states in the gap, which either side may hold.", "The moments are sizes, for each element's outermost atoms, however deep those lie. Each is within a sphere whose radius is about 0.4 of its atom's shortest bond, so a change in that bond at the face changes the value by that alone.", "The cut isn't flat, but goes round some atoms.", "The slab's two sides differ, so its energy and stress are their means, and any pair of numbers is in the order of the terminations.", "In the slab's middle, the orbitals that have a U started from the crystal's own filling. Near its faces they went on from a thinner slab's, which had started from that too. The free atoms were slightly shaken. The outer ions' other fillings weren't searched, and one may lie lower.", "The band edges leave out the 4f levels of Nd, which may really lie in the gap and set the ionisation energy or the affinity.", "The slab is bare and stoichiometric. A learned potential (PET-OMat) chose its cut and starting positions, from which r²SCAN+U relaxed it, with its middle held. A reconstruction may have been missed.", "The remaining notes are on the crystal's structure and ground state.", "Nd is calculated as trivalent, with its 4f electrons held in the core, so their moment and levels are left out. Its PAW file is pslibrary's, regenerated with an added f projector that was set by agreement with VASP.", "In our tests on oxides, the gap in r²SCAN with a U missed measured ones by 0.5 eV on average, and was about as often too wide as too narrow.", "r²SCAN+U can choose the wrong magnetic order, or give one to a crystal that really has none."], "caution": "The crystal's structure or ground state is in some doubt; see the notes after the results.", "values": {"mean_surface_energy_J_per_m2": 1.26, "ionisation_energy_eV": [4.6, 4.64], "electron_affinity_eV": [3.6, 3.65], "filled_surface_states_above_valence_top_eV": 0.49, "mean_tensile_surface_stress_averaged_over_directions_N_per_m": 2.7, "outer_atoms_move_out_from_slab_middle_A": [{"O": -0.17, "Ni": -0.08}, {"Ni": -0.06, "O": -0.2}], "moment_within_spheres_of_topmost_atoms_μB": [{"Ni": 1.38}, {"Ni": 0.92}], "their_moment_within_spheres_in_the_crystal_μB": [{"Ni": 1.24}, {"Ni": 1.24}]}, "structure": {"cell": {"a": 3.981, "c": 25.025}, "sites": [["Nd", "4e", 0, 0, 0.2987], ["Nd", "4e", 0, 0, 0.4337], ["Ni", "2a", 0, 0, 0], ["Ni", "4e", 0, 0, 0.1192], ["O", "4c", 0, 0.5, 0], ["O", "4d", 0, 0.5, 0.25], ["O", "8g", 0, 0.5, 0.1255]], "relaxed_in": "r²SCAN+U (U = 2.4 eV on Ni)", "starting_structure": "a measured one from the Crystallography Open Database", "slab": {"atoms": 150, "thickness_A": 19.7, "surface_cell": {"a": 7.96, "b": 12.83, "gamma": 98.9}}}, "ground_state": {"method": "r²SCAN+U", "program": "our DFT code", "energy_above_hull_meV_per_atom": 134, "magnetic_order_without_4f_moments": "antiferromagnetic"}, "notes_on_the_results": {"notes": ["A calculation of the band edges in HSE06 failed.", "The cut breaks 15.9 Nd–O (2.33 to 2.75 Å) and 5.9 Ni–O (1.99 to 2.00 Å) bonds per nm², besides 7.9 Nd–Ni (3.11 Å) contacts, for the two new faces together.", "Another cut of this face gives 1.29 J/m², as the mean of its two sides.", "Another cut of this face gives 1.35 J/m².", "The remaining notes are on the crystal's structure and ground state.", "The lowest calculated mixture of competing phases rests on the fitted energy of Ni, with which that metal's compounds are usually off by 0.1 eV for each of its atoms, and seldom by over 0.3. Alloys and other metal-rich compounds of Ni are left out in r²SCAN+U, and one of them might lower the mixture."]}, "run_times": {"this_property": ["The learned potential PET-OMat, first guess at the structure, which DFT may not use (30 atoms): 10 s on 4 vCPUs (Intel Xeon).", "The learned potential PET-OMat, screening and relaxations of candidate slabs, 6 runs: from 9 s (at most 96 atoms) to 3.7 min (at most 200 atoms, 5 faces) on 16 vCPUs, summing to 13 min.", "Our DFT code, r²SCAN+U single point, 30 runs (spin-polarised): from 25 s (30 atoms, 75 k-points) to 35 min (180 atoms, 8 k-points, cell with vacuum) on 16 vCPUs, summing to 3.8 h.", "Our DFT code, r²SCAN+U single point, 3 runs (spin-polarised, cell with vacuum): from 33 min (150 atoms, 35 k-points) to 3.0 h (180 atoms, 28 k-points) on 32 vCPUs (AMD EPYC), summing to 4.1 h.", "Our DFT code, r²SCAN+U relaxation in a fixed cell, 13 runs (spin-polarised): from 90 s (30 atoms, 75 k-points, 7 steps) to 31 min (120 atoms, 6 k-points, cell with vacuum, 10 steps) on 16 vCPUs, summing to 2.1 h.", "Our DFT code, r²SCAN+U relaxation in a fixed cell, 2 runs (180 atoms, 6 k-points, spin-polarised, cell with vacuum): 8.9 min (7 steps) and 16 min (10 steps) on 32 vCPUs (AMD EPYC).", "Our DFT code, r²SCAN+U single point with band energies, 7 runs (spin-polarised): from 17 s (30 atoms, 60 k-points, bands at 1 k-point) to 29 min (180 atoms, 8 k-points, bands at 17 k-points, cell with vacuum) on 16 vCPUs (AMD EPYC), summing to 2.0 h.", "Our DFT code, r²SCAN+U single point with band energies (30 atoms, 20 k-points, bands at 1 k-point, spin-polarised): 35 s on 4 vCPUs (AMD EPYC).", "Our DFT code, HSE06 single point with band energies (30 atoms, 20 k-points, bands at 2 k-points, spin-polarised): 13 min on 16 vCPUs (AMD EPYC).", "Our DFT code, HSE06 single point, with its SCF unconverged, 10 runs (spin-polarised, cell with vacuum): from 28 min to 2.8 h (both of those: 90 atoms, 6 k-points) on 32 vCPUs, summing to 9.7 h.", "Our DFT code, HSE06 single point (30 atoms, 9 k-points, spin-polarised, cell with vacuum): 16 min on 16 vCPUs (AMD EPYC).", "Together these used 592 vCPU-hours.", "These runs were for 8 cuts of its faces together."]}}